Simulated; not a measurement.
{"title": "OH* → O* + H*, at the two atoms of one dimer (Si–OH and Si–H) on Si₀.₅Ge₀.₅(001)-2×1, strained to the lattice of Si (−2.0%)", "sort": "decomposition of an adsorbed fragment", "process": "epitaxy on Si₀.₅Ge₀.₅ from the vapour, or its doping, pretreatment or contamination", "equation": "OH* → O* + H*", "surface": "Si₀.₅Ge₀.₅(001)-2×1, strained to the lattice of Si (−2.0%): rows of dimers, eight to a cell. It is clean but for the reacting site. The site is the two atoms of one dimer (Si and Si), of which the first bears OH and the second H. In the equation, * marks a group on the surface.", "series": [{"series": "decomposition of an adsorbed fragment, as the reaction changes (crystal: Si₀.₅Ge₀.₅; face: (001)-2×1; cover of the other sites: none; site: the two atoms of one dimer; other atom's group: H; strain: that of growth on Si)", "what_changes": "the reaction", "here": "OH* → O* + H*, at the two atoms of one dimer (Si–OH and Si–H)"}, {"series": "decomposition of an adsorbed fragment, as the crystal changes (reaction: OH* → O* + H*; face: (001)-2×1; cover of the other sites: none; other atom's group: H; strain: that of growth on Si; at the two atoms of one dimer (Si–OH and Si–H))", "what_changes": "the crystal", "here": "Si₀.₅Ge₀.₅"}], "method": {"slab": "The slab has 7 atomic layers, and was built, before its strain, at the weighted mean of the r²SCAN+rVV10 lattice constants of Si and Ge. Its atoms are in one fixed random arrangement, apart from the site's, and other arrangements would give other values. Its lowest two layers are held, as is the underside's ending of H. The top's reconstruction and cover were chosen, and weren't tested against others. For this record DFT relaxed all but the 64 held atoms of the slab's 147 (Ge₅₅Si₅₇H₃₄O), in a periodic cell of 15.37 by 15.37 Å at 90° (2.36 nm²) that is 25 Å high.", "dft": "Plane-wave PAW DFT in our DFT code, with a cutoff of 540 eV (around which the plane waves fade out), the single k-point (0.25, 0.25), Gaussian smearing of 0.02 eV and a dipole correction. Structures were converged on r²SCAN+rVV10's own forces, to 0.03 eV/Å unless a doubt says otherwise, by our optimiser, in which a learned potential only chooses the next point. Each energy is then a single point with a search for lower electronic states, magnetic ones included. The values in HSE06-D3(BJ), rev-vdW-DF2 and RPBE are such single points on r²SCAN+rVV10's structures, and not those methods' own minima or saddles. RPBE has no dispersion term, so can put a state that dispersion binds, as it does a large adsorbed molecule, far too high.", "search": "Paths were searched with the potential PET-MAD (PET-MAD-S 1.6, learned from r²SCAN without spin), with D3(BJ) added. From 24 choices of reacting atoms it relaxed 96 poses with the bonds half made, tried to climb from 16 of them to saddles, and drove the bonds from 10 other starts, and found 20 paths, repeats included. The choices were of these sorts: the group's H moves to a surface Ge atom that is two bonds from its site, and its O atom bonds to a surface Ge atom that is bonded to its site; the group's H moves to a surface Ge atom that is two bonds from its site, and its O atom bonds to a surface Si atom that is bonded to its site; the group's H moves to a surface Ge atom that is two bonds from its site, and its O atom bonds to a surface Si atom that is two bonds from its site; the group's H moves to a surface Ge atom that is two bonds from its site, and its O atom bonds to a surface Si atom that is three or more bonds from its site; the group's H moves to a surface Ge atom that is two bonds from its site, and its O atom bonds to a surface Ge atom that is three or more bonds from its site; the group's H moves to a surface Si atom that is two bonds from its site, and its O atom bonds to a surface Ge atom that is bonded to its site; the group's H moves to a surface Si atom that is two bonds from its site, and its O atom bonds to a surface Si atom that is bonded to its site; the group's H moves to a surface Si atom that is two bonds from its site, and its O atom bonds to a surface Ge atom that is two bonds from its site; and 12 more. 4 of the lowest paths were then tried in DFT. The record gives one that runs downhill from the gas if there is one, and otherwise the lowest, preferring those without side reactions. Each saddle has a negative curvature in DFT, and was followed down on both sides. A lower path, or another reaction altogether, may exist.", "zero_point_terms": "They are harmonic, from the vibrations of 13 atoms at and around the reacting bonds, with all the others held. Each is for r²SCAN+rVV10's own states, and needn't suit a method whose value is between others.", "warnings": "The optimiser's points go through the program's interface for dynamics, which can warn of a trajectory's energy whenever the search jumps to an unrelated structure. A real change of electronic state at a given structure shows against its single point, and is then listed as a doubt."}, "known_errors": ["This sort of step missed our check against measurements. Against a barrier that we estimated from the measured lifetime of SiH₃ on Si(001) and an assumed prefactor, with zero-point terms added and the lowest of our mechanisms, r²SCAN+rVV10 was 0.34 eV too low (36% of its size). On the same structures the error was 0.34 eV (37%) in HSE06-D3(BJ), 0.53 eV (56%) in rev-vdW-DF2, 0.40 eV (43%) in RPBE.", "In 94 random steps of this kind, a second search with two to four times the tries found a path more than 0.1 eV lower, or one with no barrier, in 6, where barriers averaged 1.0 eV. Six slower ones hadn't ended, and neither search can find a mechanism that wasn't among its routes.", "On our structures, mostly of non-metals, VASP's single points repeated 133 of r²SCAN+rVV10's barriers to 0.008 eV on average (1% of their mean size), and 159 reaction energies to 0.012 eV (1%). A finer k-mesh moved such values by under 0.01 eV on average (under 1%), and by 0.17 eV at most.", "Energies are electronic ones, extrapolated to no smearing, with no zero-point, thermal or entropy terms and no spin–orbit coupling. They hold for this slab and coverage, and the slab's size wasn't varied for this case."], "doubts": ["Some of these results are doubtful; see the notes after them."], "reacting_bonds": {"site_and_mechanism": "the group's H moves to a surface Si atom that is two bonds from its site, and its O atom bonds to a surface Ge atom that is bonded to its site", "bonds_to_form": ["H147–Si15", "O146–Ge23"], "bonds_to_break": ["O146–H147"], "bonds_free_to_break_or_stay": ["Si11–Ge23"]}, "outcome": "Two saddles were found on the path.", "values": [{"quantity": "barrier", "definition": "The energy of saddle 1 less that of the surface before the step. It's the path's largest rise from a minimum to a later saddle.", "eV": {"r²SCAN+rVV10": 1.56, "HSE06-D3(BJ)": 1.79, "rev-vdW-DF2": 1.39, "RPBE": 1.44}, "agreement": "The slab's 3 methods with dispersion span 0.40 eV, or 26% of r²SCAN+rVV10's value.", "zero_point_term_to_add_eV": {"r²SCAN+rVV10": -0.15}}, {"quantity": "reverse barrier", "definition": "The energy of saddle 1 less that of the path's end. It's the largest such rise on the way back from the path's end.", "eV": {"r²SCAN+rVV10": 1.19, "HSE06-D3(BJ)": 1.25, "rev-vdW-DF2": 1.14, "RPBE": 1.03}, "agreement": "The slab's 3 methods with dispersion span 0.11 eV, or 9% of r²SCAN+rVV10's value.", "zero_point_term_to_add_eV": {"r²SCAN+rVV10": -0.07}}, {"quantity": "reaction energy", "definition": "The energy of the path's end less that of the surface before the step. It's negative where the step releases energy. The product is the minimum in which this path ends, and may not be the lowest.", "eV": {"r²SCAN+rVV10": 0.36, "HSE06-D3(BJ)": 0.54, "rev-vdW-DF2": 0.26, "RPBE": 0.41}, "agreement": "The slab's 3 methods with dispersion agree on the sign, and span 0.28 eV, or 78% of r²SCAN+rVV10's value. RPBE, without dispersion, has the same sign as r²SCAN+rVV10.", "zero_point_term_to_add_eV": {"r²SCAN+rVV10": -0.08}}, {"quantity": "reaction energy to the lowest product found", "definition": "The same equation's energy, to the lowest product of a separate search over sites and conformers, which a learned potential proposed and DFT relaxed. No path to that product was calculated. This case's series take this value. Its route or site, before it relaxed: the group's H moves to a surface Si atom that is three or more bonds from its site, and its O atom bonds to a surface Si atom that is bonded to its site. In it Si8 is bonded to H147, Ge24, Ge20 and Ge7; Si11 is bonded to O146, Si27 and Ge23; Si12 is bonded to H145, O146, Ge24 and Ge28; O146 is bonded to Si11 and Si12; H147 is bonded to Si8.", "eV": {"r²SCAN+rVV10": -0.73, "HSE06-D3(BJ)": -0.57, "rev-vdW-DF2": -0.67, "RPBE": -0.43}, "agreement": "The slab's 3 methods with dispersion agree on the sign, and span 0.16 eV, or 22% of r²SCAN+rVV10's value. RPBE, without dispersion, has the same sign as r²SCAN+rVV10."}], "rate_constants": {"about": "log₁₀ of rates in s⁻¹ over one saddle at one site, by harmonic transition-state theory. Each takes its method's energies, and r²SCAN+rVV10's quantum vibrations of the atoms that the zero-point terms cover, with those under 50 cm⁻¹ raised to that. The spread is that of the methods with dispersion. It isn't the whole error, since tunnelling, other paths, anharmonic motion and the other atoms' entropy are left out. None is given where a barrier is too low for the theory, or from a molecule that the method binds by under 3kT. They haven't been checked against measurements, and aren't rates of growth or etching.", "tables": [{"of": "From the surface before the step over saddle 1.", "rates": [{"celsius": 400, "log10_per_second": {"r²SCAN+rVV10": 2.0, "HSE06-D3(BJ)": 0.2, "rev-vdW-DF2": 3.2, "RPBE": 2.8}, "spread_in_decades": 3.0}, {"celsius": 600, "log10_per_second": {"r²SCAN+rVV10": 4.4, "HSE06-D3(BJ)": 3.1, "rev-vdW-DF2": 5.4, "RPBE": 5.1}, "spread_in_decades": 2.3}, {"celsius": 800, "log10_per_second": {"r²SCAN+rVV10": 6.0, "HSE06-D3(BJ)": 4.9, "rev-vdW-DF2": 6.7, "RPBE": 6.5}, "spread_in_decades": 1.8}, {"celsius": 1000, "log10_per_second": {"r²SCAN+rVV10": 7.0, "HSE06-D3(BJ)": 6.1, "rev-vdW-DF2": 7.7, "RPBE": 7.5}, "spread_in_decades": 1.6}]}, {"of": "Backwards from the path's end over saddle 1.", "rates": [{"celsius": 400, "log10_per_second": {"r²SCAN+rVV10": 4.2, "HSE06-D3(BJ)": 3.8, "rev-vdW-DF2": 4.6, "RPBE": 5.4}, "spread_in_decades": 0.8}, {"celsius": 600, "log10_per_second": {"r²SCAN+rVV10": 6.2, "HSE06-D3(BJ)": 5.9, "rev-vdW-DF2": 6.5, "RPBE": 7.1}, "spread_in_decades": 0.6}, {"celsius": 800, "log10_per_second": {"r²SCAN+rVV10": 7.4, "HSE06-D3(BJ)": 7.2, "rev-vdW-DF2": 7.7, "RPBE": 8.2}, "spread_in_decades": 0.5}, {"celsius": 1000, "log10_per_second": {"r²SCAN+rVV10": 8.3, "HSE06-D3(BJ)": 8.1, "rev-vdW-DF2": 8.5, "RPBE": 8.9}, "spread_in_decades": 0.4}]}]}, "notes": ["Where two minima follow each other on the path, the saddle between them wasn't located. They can differ in conformation or in bonding.", "Some of this surface's bare mixed dimers have Si up, as a row's tilts were started alternating. ", "HSE06-D3(BJ)'s values are less sure, since the program warned of the surface before the step, saddle 1, saddle 2 and the path's end (dispersion reference change, gap may close)."], "states": {"about": "All of these are r²SCAN+rVV10's, unless a key names another method. An atom's number is its place in the cell, and a bonded neighbour is any atom within about 1.3 times the sum of the covalent radii, which at a saddle can be a mere contact. Energies count from the surface before the step, with any arriving gas far away. An imaginary wavenumber is from DFT's curvature along a direction that the optimiser's model gave, so its size is a lower limit. Stiff vibrations are the harmonic ones above 1300 cm⁻¹, of the atoms around the reacting bonds alone. Bader's charges are left out where their basins were doubtful, and on a slab with covalent bonds between like atoms, where their signs can mislead. Löwdin's are on another scale, and are too positive by the electrons that their orbitals miss, as their mean shows. A slab's gap and edges are those of the whole thin slab at its k-points, surface states and underside included, so they aren't the material's own. Those points omit Γ, so they can overstate even the slab's gap, and serve only to compare states. The dipole is the whole cell's, and is positive where its positive end is on top.", "in_order": [{"state": "the surface before the step", "is": "a minimum", "energy_eV": 0.0, "lengths_Å": {"H147–Si15": 3.38, "O146–Ge23": 3.34, "O146–H147": 0.96, "Si11–Ge23": 2.39}, "stiff_vibrations_per_cm": [2167, 3811], "bonded_neighbours_Å": {"Si11": "O146 1.66, Si27 2.35, Si12 2.41, Ge23 2.39", "Si15": "Si31 2.38, Si27 2.39, Ge16 2.39", "Ge23": "Si11 2.39, Ge39 2.43, Ge38 2.44, Ge7 2.52", "O146": "H147 0.96, Si11 1.66", "H147": "O146 0.96"}, "loewdin_charges_e": {"Si11": 0.65, "Si15": -0.15, "Ge23": -0.02, "O146": -0.74, "H147": 0.43, "mean of all atoms": 0.04}, "gap_eV": {"r²SCAN+rVV10": 0.8, "HSE06-D3(BJ)": 1.19}, "band_edges_from_the_vacuum_eV": {"r²SCAN+rVV10": {"highest_filled": -5.18, "lowest_empty": -4.38}, "HSE06-D3(BJ)": {"highest_filled": -5.33, "lowest_empty": -4.14}}, "dipole_e_Å": -0.12}, {"state": "the path's start", "is": "a minimum", "energy_eV": 0.0, "lengths_Å": {"H147–Si15": 3.36, "O146–Ge23": 3.35, "O146–H147": 0.96, "Si11–Ge23": 2.39}}, {"state": "saddle 1", "is": "a saddle", "energy_eV": 1.56, "lengths_Å": {"H147–Si15": 1.63, "O146–Ge23": 3.74, "O146–H147": 1.61, "Si11–Ge23": 2.48}, "angles_deg": {"O146–H147–Si15": 140, "H147–O146–Ge23": 130, "Si11–Ge23–O146": 18}, "imaginary_wavenumber_per_cm": 972, "stiff_vibrations_per_cm": [1421, 2171], "bonded_neighbours_Å": {"Si11": "O146 1.59, Si27 2.35, Si12 2.42, Ge23 2.48", "Si15": "H147 1.63, Si27 2.35, Si31 2.37, Ge16 2.41", "Ge23": "Ge39 2.46, Ge38 2.47, Ge7 2.53, Si11 2.48", "O146": "Si11 1.59", "H147": "Si15 1.63"}, "loewdin_charges_e": {"Si11": 0.72, "Si15": 0.05, "Ge23": -0.02, "O146": -0.77, "H147": 0.13, "mean of all atoms": 0.04}, "gap_eV": {"r²SCAN+rVV10": 0.75, "HSE06-D3(BJ)": 1.13}, "dipole_e_Å": -0.42}, {"state": "intermediate 1", "is": "a minimum", "energy_eV": 0.89, "lengths_Å": {"H147–Si15": 1.49, "O146–Ge23": 3.47, "O146–H147": 3.66, "Si11–Ge23": 2.43}}, {"state": "intermediate 2", "is": "a minimum", "energy_eV": 1.28, "lengths_Å": {"H147–Si15": 1.49, "O146–Ge23": 3.41, "O146–H147": 3.81, "Si11–Ge23": 2.55}}, {"state": "saddle 2", "is": "a saddle", "energy_eV": 1.31, "lengths_Å": {"H147–Si15": 1.49, "O146–Ge23": 3.1, "O146–H147": 4.17, "Si11–Ge23": 2.68}, "angles_deg": {"O146–H147–Si15": 91, "H147–O146–Ge23": 125, "Si11–Ge23–O146": 30}, "imaginary_wavenumber_per_cm": 83, "stiff_vibrations_per_cm": [2154, 2173], "bonded_neighbours_Å": {"Si11": "O146 1.55, Si27 2.38, Si12 2.40, Ge23 2.68", "Si15": "H147 1.49, Si31 2.37, Si27 2.39, Ge16 2.49", "Ge23": "Ge38 2.43, Ge39 2.43, Ge7 2.50, Si11 2.68", "O146": "Si11 1.55", "H147": "Si15 1.49"}, "loewdin_charges_e": {"Si11": 0.78, "Si15": 0.17, "Ge23": 0.09, "O146": -0.72, "H147": -0.04, "mean of all atoms": 0.04}, "gap_eV": {"r²SCAN+rVV10": 0.35, "HSE06-D3(BJ)": 0.49}, "dipole_e_Å": -0.56}, {"state": "the path's end", "is": "a minimum", "energy_eV": 0.36, "lengths_Å": {"H147–Si15": 1.5, "O146–Ge23": 1.89, "O146–H147": 4.83, "Si11–Ge23": 2.86}, "stiff_vibrations_per_cm": [2143, 2167], "bonded_neighbours_Å": {"Si11": "O146 1.60, Si27 2.28, Si12 2.36", "Si15": "H147 1.50, Si31 2.34, Si27 2.36, Ge16 2.50", "Ge23": "O146 1.89, Ge38 2.45, Ge7 2.47, Ge39 2.50", "O146": "Si11 1.60, Ge23 1.89", "H147": "Si15 1.50"}, "loewdin_charges_e": {"Si11": 0.86, "Si15": 0.17, "Ge23": 0.42, "O146": -0.72, "H147": -0.05, "mean of all atoms": 0.04}, "gap_eV": {"r²SCAN+rVV10": 0.77, "HSE06-D3(BJ)": 1.14}, "dipole_e_Å": -0.2}]}, "structures": {"about": "Positions in Å of the reacting groups and the atoms that hold them, with the vacuum along +z. The slab is periodic in its plane, so two bonded atoms may be printed a cell apart. The minima and saddles are r²SCAN+rVV10's.", "the path's start": "Ge7 8.28 3.82 15.80; Si11 8.35 7.77 15.30; Si12 10.76 7.74 15.33; Si15 8.23 11.51 15.55; Ge16 10.52 11.59 14.86; Ge23 7.81 5.71 14.20; Si27 7.85 9.70 14.04; Si31 7.83 13.31 14.06; Ge38 5.78 5.75 12.84; Ge39 9.59 5.79 12.55; O146 7.69 7.80 16.82; H147 7.58 8.66 17.22", "saddle 1": "Ge7 8.29 3.84 15.82; Si11 8.38 8.00 15.44; Si12 10.79 7.76 15.34; Si15 8.28 11.35 15.35; Ge16 10.63 11.54 14.86; Ge23 7.79 5.85 14.36; Si27 7.88 9.63 13.81; Si31 7.76 13.32 14.13; Ge38 5.81 5.77 12.89; Ge39 9.54 5.82 12.63; O146 7.91 8.69 16.79; H147 7.94 10.28 16.53", "saddle 2": "Ge7 8.30 3.82 15.86; Si11 8.45 7.81 15.41; Si12 10.86 7.79 15.35; Si15 8.57 11.50 15.33; Ge16 11.02 11.58 15.73; Ge23 7.83 5.54 14.12; Si27 7.85 9.63 14.01; Si31 7.86 13.34 14.01; Ge38 5.77 5.76 12.85; Ge39 9.64 5.81 12.52; O146 7.60 7.35 16.62; H147 7.77 11.52 16.59", "the path's end": "Ge7 8.32 3.62 15.84; Si11 8.64 7.95 15.02; Si12 10.98 7.83 15.29; Si15 8.62 11.54 15.33; Ge16 11.09 11.61 15.73; Ge23 7.70 5.38 14.21; Si27 7.85 9.80 13.94; Si31 7.86 13.32 14.02; Ge38 5.72 5.70 12.81; Ge39 9.57 5.85 12.62; O146 7.62 6.80 15.45; H147 7.80 11.50 16.58"}, "notes_on_the_results": {"doubts": ["The program warned of the lowest product in HSE06-D3(BJ) (dispersion reference change)."]}, "run_times": ["relaxations with the learned potential PET-MAD and D3(BJ) (147 atoms): 41 s on 8 vCPUs (AMD EPYC).", "r²SCAN+rVV10 relaxation in our DFT code, with the learned potential PET-MAD choosing the steps, 19 runs (147 to 149 atoms): 87 to 838 s each on 16 vCPUs (AMD EPYC, Intel Xeon).", "r²SCAN+rVV10 single point in our DFT code, with a search for lower electronic states, 28 runs (147 atoms): 122 to 878 s each on 16 vCPUs (AMD EPYC, Intel Xeon).", "search for the step's paths with the learned potential PET-MAD and D3(BJ) (147 atoms): 2,639 s on 16 vCPUs (AMD EPYC).", "r²SCAN+rVV10 search for saddles and their ends in our DFT code, with the learned potential PET-MAD choosing the steps, 2 runs (147 atoms): 1,782 to 4,263 s each on 16 vCPUs (AMD EPYC).", "rev-vdW-DF2 single point in our DFT code, with a search for lower electronic states, 2 runs (147 atoms): 166 to 200 s each on 16 vCPUs (Intel Xeon).", "RPBE single point in our DFT code, with a search for lower electronic states, 2 runs (147 atoms): 101 to 131 s each on 16 vCPUs (AMD EPYC, Intel Xeon).", "HSE06-D3(BJ) single point in our DFT code, with a search for lower electronic states, 2 runs (147 atoms): 30 to 32 s each on one H100.", "rev-vdW-DF2 single points on 3 structures in our DFT code, with a search for lower electronic states (147 atoms): 399 s on 16 vCPUs (AMD EPYC).", "RPBE single points on 3 structures in our DFT code, with a search for lower electronic states (147 atoms): 310 s on 16 vCPUs (AMD EPYC).", "HSE06-D3(BJ) single points on 3 structures in our DFT code, with a search for lower electronic states (147 atoms): 288 s on one H100.", "r²SCAN+rVV10 force constants by finite differences in our DFT code, 4 runs (147 atoms): 1,240 to 2,275 s each on 16 vCPUs (AMD EPYC, Intel Xeon).", "search for the lowest product with the learned potential PET-MAD and D3(BJ) (147 atoms): 339 s on 16 vCPUs (Intel Xeon)."]}